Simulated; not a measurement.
{"formula": "V2O5", "space_group": "Fdd2", "property": "surface energy and band edges", "of": {"face": "(1 1 0)", "termination": "O, with O at 0.39 Å and V at 0.97 Å beneath it as cut"}, "method": {"name": "r²SCAN on a slab, with HSE06 for the band edges that are marked so", "program": "dft", "known_error": "In our tests on ten faces, ionisation energies were on average 0.4 eV off in HSE06 and 0.8 in r²SCAN, and up to 1.1 and 1.7 too low (MgO), and seven faces' affinities 0.3 and 0.4 eV off on average, and up to 0.9 and 1.2; the surface energy is untested."}, "notes": ["The band edges are the crystal's own, and leave out the face's states in the gap.", "The cut breaks 3.2 V–O (1.77 Å) bonds per nm², for the two new faces together.", "The slab is bare and stoichiometric. A learned potential (PET-OMat) chose its cut and starting positions, from which r²SCAN relaxed it, with its middle held. A reconstruction may have been missed.", "The remaining notes are on the crystal's structure and ground state.", "In our tests on thirteen oxides of pentavalent V, the gap in r²SCAN was from 13% narrower than the measured one to 30% wider, and more often wider."], "caution": "Some of these results are doubtful; see the notes after them.", "values": {"surface_energy_J_per_m2": 0.37, "ionisation_energy_eV": 8.98, "electron_affinity_eV": 5.79, "ionisation_energy_hse06_eV": 9.74, "electron_affinity_hse06_eV": 5.4, "gap_at_face_eV": 1.2, "filled_surface_states_above_valence_top_eV": 1.46, "empty_surface_states_below_conduction_bottom_eV": 0.53, "tensile_surface_stress_averaged_over_directions_N_per_m": 1.0, "outer_atoms_move_out_from_slab_middle_A": {"O": -1.48}}, "measured": ["Measured on V2O5 (Pmmn): electron affinity 6.46 eV."], "structure": {"cell": {"a": 10.146, "b": 19.975, "c": 5.525}, "sites": [["V", "16b", 0.0423, 0.0802, 0], ["O", "8a", 0, 0, 0.1127], ["O", "16b", 0.1018, 0.372, 0.4539], ["O", "16b", 0.1345, 0.3213, 0.0006]], "relaxed_in": "r²SCAN", "starting_structure": "a calculated one from the Alexandria database", "slab": {"atoms": 70, "thickness_A": 22.6, "surface_cell": {"a": 5.52, "b": 11.2, "gamma": 90.0}}}, "ground_state": {"method": "r²SCAN", "program": "dft", "energy_above_hull_meV_per_atom": 52, "magnetic_order": "none"}, "notes_on_the_results": {"notes": ["Relaxing moves O atoms by up to 2.8 Å, so the values are of a face that has rearranged, and may no longer end as it was cut.", "The remaining notes are on the crystal's structure and ground state.", "The crystal lies 52 meV per atom above another structure of this formula, one from our own calculations in space group P4/n.", "Another structure of this formula, a measured one (COD 2020756) in space group Pmmn, lies 40 meV per atom below the crystal."]}, "run_times": {"this_property": ["The learned potential PET-OMat, first guess at the structure, which DFT may not use (14 atoms): 15 s on 4 vCPUs (Intel Xeon).", "The learned potential PET-OMat, screening and relaxations of candidate slabs, 4 runs (at most 128 atoms): from 4.6 min (1 face) to 11 min (13 faces) on 16 vCPUs, summing to 27 min.", "r²SCAN relaxation in a fixed cell, 5 runs (cell with vacuum): from 35 s (42 atoms, 6 k-points, 16 steps) to 2.8 min (42 atoms, 6 k-points, 21 steps) on 16 vCPUs, summing to 8.7 min.", "r²SCAN single point, 14 runs: from 8 s (42 atoms, 6 k-points, cell with vacuum) to 7.4 min (70 atoms, 60 k-points, cell with vacuum) on 16 vCPUs, summing to 25 min.", "r²SCAN single point, 5 runs (14 atoms): from 15 s (40 k-points) to 38 s (135 k-points) on 4 vCPUs (Intel Xeon), summing to 1.9 min.", "r²SCAN single point with band energies, 2 runs (70 atoms, cell with vacuum): 36 s (8 k-points, bands at 18 k-points) and 91 s (15 k-points, bands at 22 k-points) on 16 vCPUs (AMD EPYC).", "r²SCAN single point with band energies, 2 runs (14 atoms, bands at 1 k-point): 5 s (24 k-points) and 10 s (45 k-points) on 4 vCPUs.", "HSE06 single point with band energies (14 atoms, 24 k-points, bands at 2 k-points): 21 s on 16 vCPUs (AMD EPYC).", "HSE06 single point (42 atoms, 6 k-points, cell with vacuum): 92 s on 16 vCPUs (Intel Xeon).", "Together these used 17 vCPU-hours.", "These runs were for 5 cuts of its faces together."]}}